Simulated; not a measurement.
{"formula": "Cu2SiTe3", "space_group": "Fdd2", "property": "effective masses", "method": {"name": "r²SCAN+rVV10 without spin–orbit coupling or phonons, as the bare bands' conductivity masses, averaged over each edge's carriers at 300 K", "program": "The DFT code and BoltzTraP2 26.3.1"}, "notes": ["A carrier's mass is the harmonic mean over directions.", "The distance to the next band is the least at one k-point, among the states within 0.1 eV of the edge.", "Spin–orbit coupling on its heavy atoms can change the masses markedly.", "Coordinates of k are in the reciprocal axes of the conventional cell.", "The remaining notes are on the crystal's structure and ground state.", "The ground state's band edges weren't searched for again with spin–orbit coupling, so its gap with that may be too wide. The ground state's two gaps alone don't show whether spin–orbit coupling has inverted the bands.", "r²SCAN+rVV10 puts Cu's and Ag's filled d levels too high, so such a compound's gap is typically 0.6 to 1.1 eV too narrow, and can close.", "With spin–orbit coupling a gap in r²SCAN+rVV10 is usually too narrow, unless the bands are inverted, so it needn't be nearer the real one than the gap without."], "caution": "Some of these results are doubtful; see the notes after them.", "values": {"electron_mass_mₑ": 0.37, "electron_masses_by_direction_mₑ": {"along a": 0.26, "along c": 0.36, "along b": 0.67}, "electron_density_of_states_mass_mₑ": 0.7, "effective_density_of_conduction_states_at_300_K_per_cm3": 1.5e+19, "conduction_bottom_at": "Γ", "distance_to_the_next_conduction_band_eV": 0.0, "hole_mass_mₑ": 0.4, "hole_masses_by_direction_mₑ": {"along a": 0.32, "along c": 0.34, "along b": 0.64}, "hole_density_of_states_mass_mₑ": 0.44, "effective_density_of_valence_states_at_300_K_per_cm3": 7.3e+18, "valence_top_at": "Γ", "distance_to_the_next_valence_band_eV": 0.01}, "structure": {"cell": {"a": 8.358, "b": 25.071, "c": 11.73}, "sites": [["Cu", "8a", 0, 0, 0], ["Cu", "8a", 0, 0, 0.4952], ["Cu", "16b", 0.0088, 0.1691, 0.4935], ["Si", "16b", 0.014, 0.3336, 0.4951], ["Te", "16b", 0.0009, 0.4158, 0.876], ["Te", "16b", 0.0014, 0.0817, 0.8664], ["Te", "16b", 0.003, 0.2477, 0.8701]], "relaxed_in": "r²SCAN+rVV10", "starting_structure": "a calculated one from the Alexandria database"}, "ground_state": {"method": "r²SCAN+rVV10", "program": "dft", "energy_above_hull_meV_per_atom": 24, "magnetic_order": "none"}, "notes_on_the_results": {"notes": ["With spin–orbit coupling the conduction bottom is at a point near k = (0.03, 0.99, 0.99), so the electrons' masses may differ from these.", "The gap of these bands, 0.33 eV, is well under HSE06's with spin–orbit coupling, 0.64, so a light band's mass is probably too light."], "on_the_method": {"known_error": "These bands' gap is far from HSE06's, which our tests don't cover, and a light band's mass can then be off by a factor of two or more."}}, "run_times": {"this_property": ["r²SCAN+rVV10 single point with band energies, 6 runs (24 atoms, 48 k-points): from 31 s (bands at 26 k-points) to 3.9 min (bands at 320 k-points) on 16 vCPUs (AMD EPYC), summing to 15 min.", "BoltzTraP2, band interpolation and Boltzmann transport (24 atoms, 8 bands, 650 irreducible k-points): 13 s on 4 vCPUs (AMD EPYC).", "Together these used 3.9 vCPU-hours."]}}